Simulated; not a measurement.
{"material": "InSe on MoSeTe", "family": "stacked monolayers of unlike semiconductors", "design": {"first": "MoSeTe", "second": "InSe"}, "what": "The band offsets of one monolayer on another. The barrier for an electron is the second sheet's conduction edge less the first's, and for a hole the first's valence edge less the second's. Where a sheet's two faces are of different elements, the one named last faces the other sheet. A polar sheet's free structure may be given either way up. No sheet's stability was tested. Structures are Cartesian, in Å.", "method": "Each free sheet is relaxed in r²SCAN+rVV10 within its structure type, after a rough relaxation in PBEsol. Its band edges against the vacuum are HSE06's, with r²SCAN's shift by spin–orbit coupling. A slightly strained common cell, relaxed in r²SCAN+rVV10, adds the dipole that joining makes. It stands for a twisted or incommensurate stack, on which the spacing and binding depend. The sheets' mixing of states and screening of each other are left out, as are excitons, and an alloy is one ordered cell. All is in VASP, without spin polarisation.", "check_against_measurements": {"summary": "No barrier for electrons was scored against a measurement in this family. Five between dichalcogenides of Mo, W or Pt were missed by 0.07 eV on average (Baranowski 2017, Li 2021, Catanzaro 2023, Zhao 2024, Zhang 2025). The one that was found for another sheet, from MoS₂ into BN, is converted from two measurements for holes that disagree (Xing 2020, Huberich 2026), and the calculation is 1.3 eV under their mean. The barrier for holes failed its check, mostly through doubtful measurements that it missed by up to 2.8 eV, as from WSe₂ into SnS₂ (Zribi 2019). It was 0.4 to 0.5 eV too small into BN from three dichalcogenides (Ulstrup 2019, Sushko 2020, Magorrian 2022), and 0.4 too large from MoSe₂ into PbI₂ (Xiao 2020). From WS₂ into GaS it is 0.97 eV, against 0.58 for stoichiometric GaS and 0.92 for a sulphur-poor film (Lu 2021). The least change below is a guess from those misses. No binding energy was checked.", "properties": {"barrier for electrons": {"bar": "unchecked", "least_change_taken_as_resolved": "0.6 eV"}}, "failed": {"barrier for holes": "an error in a change of 1.12 eV, against a bar of 0.35 and 1.07 for predicting no change, mostly through three doubtful measurements among nine"}}, "first": {"name": "MoSeTe", "formula": "MoTeSe", "structure_type": "trigonal prisms, like MoS₂", "edges_against_the_facing_vacuum_eV": {"r2SCAN": {"valence": -4.926, "conduction": -3.547}, "HSE06": {"valence": -5.104, "conduction": -3.388}, "HSE06_with_spin_orbit_shift": {"valence": -4.988, "conduction": -3.395}}, "edges_in_this_cell's_zone": ["K", "K"], "gap_eV": 1.592, "least_direct_gap_eV": 1.592, "vacuum_rise_from_far_to_facing_side_eV": -0.82, "before_relaxing": {"symbols": ["Se", "Mo", "Te"], "cell": [[3.3536, 0.0, 0.0], [-1.6768, 2.904303, 0.0], [0.0, 0.0, 17.613473]], "positions": [[-0.0, 1.936202, 7.0], [0.0, 0.0, 8.674731], [-0.0, 1.936202, 10.613473]]}, "relaxed": {"symbols": ["Se", "Mo", "Te"], "cell": [[3.423682, 0.0, 0.0], [-1.711841, 2.964995, 0.0], [0.0, 0.0, 17.458476]], "positions": [[-0.0, 1.976664, 7.0], [-0.0, 0.0, 8.606471], [-0.0, 1.976664, 10.458476]]}}, "second": {"name": "InSe", "formula": "InSe", "structure_type": "like GaSe, with pairs of bonded cations", "edges_against_the_facing_vacuum_eV": {"r2SCAN": {"valence": -6.247, "conduction": -4.191}, "HSE06": {"valence": -6.51, "conduction": -4.098}, "HSE06_with_spin_orbit_shift": {"valence": -6.481, "conduction": -4.092}}, "edges_in_this_cell's_zone": ["0.26 Å⁻¹ from Γ", "Γ"], "gap_eV": 2.388, "least_direct_gap_eV": 2.426, "vacuum_rise_from_far_to_facing_side_eV": 0.0, "before_relaxing": {"symbols": ["Se", "In", "In", "Se"], "cell": [[4.0348, 0.0, 0.0], [-2.0174, 3.494239, 0.0], [0.0, 0.0, 19.238218]], "positions": [[0.0, 2.329493, 7.0], [0.0, 0.0, 8.199109], [0.0, 0.0, 11.039109], [0.0, 2.329493, 12.238218]]}, "relaxed": {"symbols": ["Se", "In", "In", "Se"], "cell": [[4.011502, 0.0, 0.0], [-2.005751, 3.474063, 0.0], [0.0, 0.0, 19.338105]], "positions": [[-0.0, 2.316042, 7.0], [-0.0, 0.0, 8.276036], [-0.0, 0.0, 11.062069], [-0.0, 2.316042, 12.338105]]}}, "alignment": "type II, with electrons in InSe and holes in MoSeTe, 0.97 eV apart", "barriers_from_first_into_second_eV": {"electron": -0.618, "hole": 1.414}, "stack": {"principal_strains": [[0.0074, 0.0074], [-0.0072, -0.0072]], "spacing_A": 3.747, "rigid_binding_meV_per_A2": 14.09, "rise_of_second_sheet_by_the_dipole_eV": 0.079, "before_relaxing": {"symbols": ["Se", "Mo", "Te", "Se", "Mo", "Te", "Se", "Mo", "Te", "Se", "Mo", "Te", "Se", "In", "In", "Se", "Se", "In", "In", "Se", "Se", "In", "In", "Se"], "cell": [[6.897929, 0.0, 0.0], [-3.448964, 5.973781, 0.0], [0.0, 0.0, 26.225581]], "positions": [[0.0, 1.991261, 7.0], [0.0, 0.0, 8.606471], [0.0, 1.991261, 10.458476], [-1.724482, 4.978152, 7.0], [-1.724482, 2.986891, 8.606471], [-1.724482, 4.978152, 10.458476], [3.448964, 1.991261, 7.0], [3.448964, 0.0, 8.606471], [3.448964, 1.991261, 10.458476], [1.724482, 4.978152, 7.0], [1.724482, 2.986891, 8.606471], [1.724482, 4.978152, 10.458476], [2.60931, 0.17, 19.225581], [3.758964, 2.16126, 17.949545], [3.758964, 2.16126, 15.163512], [2.60931, 0.17, 13.887476], [-0.839655, 2.16126, 19.225581], [0.31, 4.152521, 17.949545], [0.31, 4.152521, 15.163512], [-0.839655, 2.16126, 13.887476], [2.60931, 4.152521, 19.225581], [0.31, 0.17, 17.949545], [0.31, 0.17, 15.163512], [2.60931, 4.152521, 13.887476]]}, "relaxed": {"symbols": ["Se", "Mo", "Te", "Se", "Mo", "Te", "Se", "Mo", "Te", "Se", "Mo", "Te", "Se", "In", "In", "Se", "Se", "In", "In", "Se", "Se", "In", "In", "Se"], "cell": [[6.897929, 0.0, 0.0], [-3.448964, 5.973781, 0.0], [0.0, 0.0, 26.548267]], "positions": [[0.000696, 1.991238, 7.0], [0.000126, -0.001024, 8.598265], [0.005314, 1.990395, 10.437263], [-1.724385, 4.977643, 7.000424], [-1.72414, 2.986038, 8.599549], [-1.726254, 4.974736, 10.443878], [3.449344, 1.991217, 7.000676], [3.447258, 0.000786, 8.600139], [3.450189, 1.991924, 10.446944], [1.723936, 4.978593, 7.000252], [1.72646, 2.987885, 8.598856], [1.72066, 4.981586, 10.44133], [2.609016, 0.169646, 19.548267], [3.758299, 2.161087, 18.26013], [3.75836, 2.161258, 15.484466], [2.611699, 0.172288, 14.186777], [-0.839459, 2.161298, 19.54785], [0.309865, 4.152554, 18.260636], [0.309592, 4.153266, 15.481575], [-0.844876, 2.162416, 14.192112], [2.60925, 4.152894, 19.548082], [0.309825, 0.169975, 18.260691], [0.310247, 0.169653, 15.480813], [2.611728, 4.149207, 14.188636]]}}, "run_times": ["r²SCAN+rVV10 relaxation of a free sheet in VASP, on 9×9 k-points (3 atoms): 276 s on 16 vCPUs (Intel Xeon).", "r²SCAN and HSE06 bands of a free sheet in VASP, on 18×18 k-points (3 atoms): 312 s on 16 vCPUs (Intel Xeon).", "r²SCAN bands of a free sheet with spin–orbit coupling in VASP, on 36×36 k-points (3 atoms): 416 s on 16 vCPUs (Intel Xeon).", "r²SCAN+rVV10 relaxation of a free sheet in VASP, on 8×8 k-points (4 atoms): 367 s on 16 vCPUs (AMD EPYC).", "r²SCAN and HSE06 bands of a free sheet in VASP, on 12×12 k-points (4 atoms): 353 s on 16 vCPUs (AMD EPYC).", "r²SCAN bands of a free sheet with spin–orbit coupling in VASP, on 24×24 k-points (4 atoms): 667 s on 16 vCPUs (AMD EPYC).", "r²SCAN+rVV10 search for the stack's spacing in VASP, on 3×3 k-points (24 atoms): 1,068 s on 16 vCPUs (AMD EPYC).", "r²SCAN+rVV10 relaxation of the stack in VASP, on 3×3 k-points (24 atoms): 911 s on 16 vCPUs (AMD EPYC).", "r²SCAN+rVV10 energy and dipole of the stack in VASP, on 3×3 k-points (24 atoms): 278 s on 16 vCPUs (AMD EPYC).", "r²SCAN+rVV10 energy and dipole of the stack's lower sheet in VASP, on 3×3 k-points (12 atoms): 166 s on 16 vCPUs (AMD EPYC).", "r²SCAN+rVV10 energy and dipole of the stack's upper sheet in VASP, on 3×3 k-points (12 atoms): 112 s on 16 vCPUs (AMD EPYC)."]}